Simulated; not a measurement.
{"formula": "AgPtO3", "space_group": "R-3", "property": "orbital make-up of the electronic states", "method": {"name": "r²SCAN, with Löwdin's projections of the states", "program": "our DFT code", "known_error": "In our tests on 61 crystals, our DFT code and VASP agreed within 0.05 eV on a centre and 1 point on a share nine times in ten, but another choice of orbitals often changes a share by 10 to 60% of itself, and typically moves a centre by 0.1 eV, or by 0.3 for an early metal's d and 0.7 for a metal's p."}, "notes": ["Our DFT code projects the states on free atoms' orbitals, made orthogonal by Löwdin's method, and our own script averages over energy, so counts and shares are approximate.", "A shell's centre is the mean energy of the middle 80% of its filled states, over all its element's atoms, and its marks are the means around their 10% and 90% points. Its count includes its share of the bonds, so a formally empty shell has one too.", "What a shell has below the lowest energy that is counted, as in the 2s bands of N, O and F, is left out, so its count can be short.", "Energies are from the Fermi level, and states are counted down to −12 eV. A shell may have gaps between its marks, so its centre is a mean and needn't be a level. Weight in a distant band can pull a mark far out, and the centre too.", "Densities of states are of both spins, and are converged to about 5%, except beside narrow peaks and in dips. Those at the Fermi level are averaged over about 0.1 eV, so beside a steep edge they take in its tail.", "The rest of the states lies in shells that aren't named, such as most elements' outer s, or in no orbital, as between the atoms. Most metals' empty p shells aren't projected on, so their neighbours' counts and shares take in part of that weight.", "These states are calculated without spin–orbit coupling, which would split Pt 5d."], "caution": "The crystal's structure or ground state is in some doubt; see the notes after the results.", "values": {"filled_shells": {"Ag 4d": {"electrons_per_atom": 9.7, "centre_eV": -2.55, "lower_mark_eV": -4.6, "upper_mark_eV": -1.0}, "Pt 5d": {"electrons_per_atom": 7.5, "centre_eV": -4.4, "lower_mark_eV": -7.4, "upper_mark_eV": -0.8}, "O 2p": {"electrons_per_atom": 4.9, "centre_eV": -4.08, "lower_mark_eV": -7.2, "upper_mark_eV": -0.8}}, "states_at_the_fermi_level_per_eV_per_atom": 0.51, "mean_states_per_eV_per_atom_in_ranges_from_the_fermi_level": {"−1.5 to 0 eV": 0.79, "−0.3 to 0 eV": 0.63, "0 to 0.3 eV": 0.52, "0 to 1.5 eV": 0.13}, "shares_at_the_fermi_level_percent": {"O 2p": 50, "Pt 5d": 23, "Ag 4d": 23, "the rest": 4}, "states_at_the_fermi_level_per_eV_per_atom_of_its_element": {"Ag 4d": 0.57, "Pt 5d": 0.59, "O 2p": 0.43}}, "structure": {"cell": {"a": 5.294, "c": 15.619}, "sites": [["Ag", "6c", 0, 0, 0.1365], ["Pt", "6c", 0, 0, 0.3364], ["O", "18f", 0.0091, 0.3793, 0.9296]], "relaxed_in": "r²SCAN", "starting_structure": "a calculated one, made by putting other elements into a structure from the Materials Project or the Crystallography Open Database and relaxing it with the learned potential PET-OMat"}, "ground_state": {"method": "r²SCAN", "program": "our DFT code", "energy_above_hull_meV_per_atom": 64, "magnetic_order": "none"}, "notes_on_the_results": {"notes": ["Within 1.5 eV of the Fermi level the density of states, per eV and atom and averaged over about 0.1 eV, is highest (1.05) at −0.65 eV. Within 1.5 eV of the Fermi level it is lowest (0.000) at +1.20 eV.", "The remaining notes are on the crystal's structure and ground state.", "The crystal lies 64 meV per atom above another structure of this formula, one from our own calculations in space group Cmmm."]}, "run_times": {"this_property": ["Our DFT code, r²SCAN single point with density of states (10 atoms, 8×8×8 k-mesh, 15×15×15 k-mesh for the density of states): 37 s on 16 vCPUs (Intel Xeon)."]}}